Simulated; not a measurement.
{"formula": "K3NaZr2O6", "space_group": "C2/m", "property": "electric field gradients and quadrupole couplings", "method": {"name": "r²SCAN", "program": "dft", "known_error": "In our tests on 74 crystals, 83 quadrupole couplings of various elements lay typically 10% from the measured ones, and within 25% four times in five, though small ones can be far off."}, "notes": ["The gradients are for atoms at rest. Vzz is the tensor's principal value of largest size. A coupling is the size of eQVzz/h, for the isotope's tabulated quadrupole moment Q (Stone, IAEA, INDC(NDS)-0833, 2021). A site's number counts its element's sites in the structure's order.", "The remaining notes are on the crystal's structure and ground state.", "The gap in r²SCAN is typically 20 to 30% too narrow, by our tests."], "values": {"sites": {"K1": {"Vzz_1e21_V_per_m2": -6.45, "asymmetry": 0.19, "isotope": "39K", "quadrupole_coupling_size_MHz": 9.4, "highest_NQR_line_MHz": 4.73}, "K2": {"Vzz_1e21_V_per_m2": -5.65, "asymmetry": 0.06, "isotope": "39K", "quadrupole_coupling_size_MHz": 8.23, "highest_NQR_line_MHz": 4.12}, "Na": {"Vzz_1e21_V_per_m2": 0.93, "asymmetry": 0.24, "Vzz_axis": "at 66° to its shortest bond (to O)", "isotope": "23Na", "quadrupole_coupling_size_MHz": 2.34, "highest_NQR_line_MHz": 1.18}, "Zr": {"Vzz_1e21_V_per_m2": 4.07, "asymmetry": 0.07, "isotope": "91Zr", "quadrupole_coupling_size_MHz": 17.3, "highest_NQR_line_MHz": 5.19}, "O1": {"Vzz_1e21_V_per_m2": 0.34, "asymmetry": 0.69, "isotope": "17O", "quadrupole_coupling_size_MHz": 0.209, "highest_NQR_line_MHz": 0.058}, "O2": {"Vzz_1e21_V_per_m2": 0.31, "asymmetry": 0.14, "isotope": "17O", "quadrupole_coupling_size_MHz": 0.195, "highest_NQR_line_MHz": 0.058}}}, "structure": {"cell": {"a": 5.728, "b": 9.922, "c": 6.437, "beta": 107.2}, "sites": [["K", "2a", 0, 0, 0], ["K", "4g", 0, 0.3438, 0], ["Na", "2d", 0, 0.5, 0.5], ["Zr", "4h", 0, 0.1671, 0.5], ["O", "4i", 0.1884, 0, 0.6836], ["O", "8j", 0.2495, 0.1879, 0.3126]], "relaxed_in": "r²SCAN", "starting_structure": "a calculated one from the Open Quantum Materials Database"}, "ground_state": {"method": "r²SCAN", "program": "dft", "energy_above_hull_meV_per_atom": 0, "magnetic_order": "none"}, "run_times": {"this_property": ["r²SCAN single point with electric field gradients (12 atoms, 245 k-points): 21 s on 4 vCPUs (Intel Xeon)."]}}